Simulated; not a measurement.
{"fragment": "Al(Me-amd)(CH3)2", "formula": "AlC6H15N2", "abbreviations": {"Me-amd": "N,N'-dimethylacetamidinate, C4H9N2"}, "face": "CoAl(110)", "about": "Part of a network of reactions for the thermal atomic layer deposition of CoAl on itself. The slab was cut from the crystal at rev-vdW-DF2's lattice (a = 2.839 Å), and is 6.2 Å thick, with its lowest 50% of atoms held and Al and Co outermost. It's the face that NiAl and RhAl have lowest in rev-vdW-DF2, and its surface energy is 5% above that of CoAl's own lowest, (210), at the middle of the film's range of chemical potentials. In rev-vdW-DF2's tests of this slab with Cl, CO and an adatom, a finer k-mesh than the energies' moved an energy of adsorption by up to 0.02 eV (0.8%), a wider cell (where the site was the same) by 0.006 eV (0.3%), and more held layers by 0.04 eV (1.9%), where the percentages are of those energies' mean size. The clean slab has no moment in rev-vdW-DF2, but r²SCAN+rVV10 has a magnetic state that is 41 meV an atom lower, which isn't used.", "method": "Plane-wave PAW DFT. rev-vdW-DF2 made the structures and vibrations, from starts that learned potentials proposed, and r²SCAN+rVV10, optB88-vdW and RPBE are single points on those structures. optB88-vdW is close kin to rev-vdW-DF2, so their agreement shows little, and RPBE has no dispersion, so it binds large fragments too weakly. A star marks what is adsorbed. Each fragment is alone in its cell on a clean face, where a film that grows is crowded and rough. Energies are electronic, with no zero-point energy unless they say so. The slab is Al32Co32, with its lowest 32 atoms held, in a cell of 0.91 nm² by 25 Å, with a dipole correction. Its k-mesh is 2×2 shifted for structures and 3×3 shifted for energies, which are extrapolated from a Gaussian smearing of 0.2 eV. Each energy had a search for lower electronic states. rev-vdW-DF2's also tested for a magnet, and the other methods have spin only where it found one. Free molecules and solids were relaxed in rev-vdW-DF2 too, in cells and meshes of their own, and each method has one cutoff for them and the slab. Atoms count as bonded within 1.22 times the sum of their covalent radii plus 0.1 Å, and hollows of different stacking aren't told apart. Wavenumbers are with the slab held still, so by the reduced mass the stretch of a bond to one of its atoms is too low, by up to about half where that atom is much the lighter.", "search": "The learned potential PET-MAD relaxed 112 starts, which were made by docking it at random sites. It then tried 96 changes to the lowest. Another learned potential relaxed 144 more starts. DFT relaxed 6 of the proposed structures.", "known_errors": ["Against 9 binding energies of H, O and small molecules on Ru, Rh and Ir, derived from measurements, the mean absolute error was 0.33 eV (29% of the mean size) in rev-vdW-DF2, 0.49 (43%) in r²SCAN+rVV10, 0.33 (29%) in optB88-vdW and 0.29 (25%) in RPBE. In rev-vdW-DF2, all of them were too strong. RPBE's error is mostly that of NH₃ and two alkanes, which it binds too weakly or not at all. In rev-vdW-DF2, 7 differences between them of over 0.2 eV (0.61 on average) were 25% off, and 100% had the right sign. So rev-vdW-DF2 missed our pass mark (0.2 eV and 25%, with differences under 50% off and 85% right in sign). Trends between faces are barely tested. No measured case had a halogen, a precursor or a large ligand, or was on Mo or a compound.", "In all 26 whole reactions that were checked against tabulated enthalpies (of metal halides, carbonyls and RuO₄), all four methods put the way from the gaseous precursor to the film too far uphill, by a mean 1.6 to 1.9 eV a molecule (47% to 57% of the mean size). Their spread doesn't show this error, and how it's shared among the steps is unknown.", "A random 75 early fragments were searched again, about three times as hard and from another seed. In rev-vdW-DF2 that found a state over 0.1 eV lower (3% of a mean formation energy) in 6 of them, by at most 0.8 eV. The larger ones among them had had about 50 to 65 starts on PET-MAD, where later ones have 112."], "first_starts_that_became_something_else_on_PET-MAD": {"Al(Me-amd)(CH3)* + CH3*": 30, "Al(CH3NC(CH2)NCH3)(CH3)2* + H*": 1, "Al(Me-amd)* + 2 CH3*": 1}, "adsorption_energy_eV": {"reaction": "Al(Me-amd)(CH3)2(g) → Al(Me-amd)(CH3)2*", "rev-vdW-DF2": -1.98, "r²SCAN+rVV10": -2.34, "optB88-vdW": -1.85, "RPBE": 0.02, "range": "2.36 eV, 153% of their mean size (0.49 eV without RPBE)", "signs": "too near zero to tell"}, "formation_energy_eV": {"reaction": "Al(solid) + 6 CH4(g) + 2 NH3(g) → Al(Me-amd)(CH3)2* + 7.5 H2(g)", "rev-vdW-DF2": 2.61, "r²SCAN+rVV10": 2.91, "optB88-vdW": 2.44, "RPBE": 5.66, "range": "3.22 eV, 95% of their mean size (0.47 eV without RPBE)", "signs": "agree"}, "desorption": {"about": "Whole, by detailed balance with an ideal gas, assuming that every collision sticks with no barrier, on 15 sites a nm². It may react sooner. The adsorbate's atoms vibrate harmonically on a rigid slab, with imaginary modes and those under 50 cm⁻¹ raised to that, which understates the entropy of what is loosely bound.", "°C": [200, 300, 400], "rev-vdW-DF2_zero_point_change_on_adsorbing_eV": -0.01, "free_energy_of_adsorption_at_10_Pa_eV": {"rev-vdW-DF2": [-0.44, -0.11, 0.21], "r²SCAN+rVV10": [-0.8, -0.47, -0.15], "optB88-vdW": [-0.31, 0.02, 0.34]}, "log10_rate_constant_per_s": {"rev-vdW-DF2": [-0.8, 2.8, 5.3], "r²SCAN+rVV10": [-4.7, -0.4, 2.6], "optB88-vdW": [0.6, 4.0, 6.3], "range": [5.3, 4.4, 3.7]}, "unbound_at_this_structure_or_too_weakly_bound_for_a_rate_in": ["RPBE"]}, "in_rev-vdW-DF2": {"bonded": "Al to 2 Al and 2 Co; C to 2 Co; H to 1 Co; N to 1 Co", "bonds_to_the_slab_Å": {"Al1–Co(s)": [2.42, 2.58], "Al1–Al(s)": [2.86, 2.99], "C6–Co(s)": [2.09, 2.16], "H9–Co(s)": [1.67], "N20–Co(s)": [2.2]}, "own_bonds_Å": {"Al1–C2": 1.98, "C6–H9": 1.2, "Al1–N14": 1.98, "C10–N14": 1.45, "Al1–C15": 2.43, "N14–C15": 1.32, "C15–C16": 1.49, "Al1–N20": 2.06, "C15–N20": 1.37, "N20–C21": 1.47}, "bader_charge_e": 0.01, "bader_charges_e": {"Al1": 2.08, "C2": -0.68, "C6": -0.46, "C10": 0.34, "N14": -1.38, "C15": 0.96, "C16": -0.0, "N20": -1.27, "C21": 0.32}, "work_function_eV": {"clean": 5.0, "with_it": 3.56}, "d_band_centre_of_the_bonded_atoms_when_clean_eV": -0.72, "largest_move_of_a_slab_atom_Å": 0.24, "wavenumbers_cm-1": "51 60 75 77 90 98 109 118 127 130 150 159 193 236 258 265 277 285 310 345 390 402 406 505 560 593 610 637 665 694 788 853 935 993 1035 1080 1090 1107 1135 1169 1180 1195 1329 1336 1378 1389 1396 1399 1406 1409 1415 1427 1432 1436 1442 1520 1561 1949 2789 2851 2905 2912 2913 2917 2933 2971 2979 2981 2985 2994 3000 3059", "poses_and_their_eV_above_it_on_the_structures_mesh": [["Al to 2 Al and 2 Co; C to 2 Co; H to 1 Co; N to 1 Co", 0.0], ["Al to 2 Al and 1 Co; N to 1 Co; N to 1 Al", 0.14], ["Al to 2 Al and 1 Co; N to 1 Al; N to 1 Co", 0.17], ["Al to 2 Al and 2 Co; C to 2 Co; H to 1 Co; N to 1 Al; C to 1 Co; N to 1 Co", 0.3], ["Al to 1 Al and 1 Co; N to 1 Al and 1 Co; C to 1 Co; N to 1 Al", 0.31], ["Al to 1 Al and 1 Co; N to 1 Al; C to 1 Co; N to 1 Al and 1 Co", 0.31]], "structure_Å": "Al1 0.00 0.00 2.03; C2 0.83 -0.96 3.55; H3 1.31 -1.90 3.23; H4 0.08 -1.22 4.32; H5 1.60 -0.34 4.03; C6 -1.65 -2.09 1.62; H7 -0.88 -2.50 2.29; H8 -2.31 -1.48 2.28; H9 -2.35 -3.06 1.56; C10 -2.64 1.43 3.30; H11 -2.62 1.29 4.40; H12 -3.10 2.40 3.06; H13 -3.30 0.66 2.86; N14 -1.31 1.30 2.74; C15 -0.40 2.26 2.82; C16 -0.63 3.56 3.52; H17 0.24 4.21 3.47; H18 -1.46 4.07 3.01; H19 -0.93 3.41 4.57; N20 0.76 1.91 2.18; C21 2.00 2.46 2.72; H22 1.91 2.68 3.80; H23 2.80 1.72 2.60; H24 2.32 3.38 2.19; Al(s) -1.64 1.37 -0.06; Al(s) 1.70 -0.97 -0.06; Co(s) 0.87 1.40 0.04; Co(s) -0.84 -1.04 0.01; Co(s) -2.35 -3.17 -0.11"}, "notes_on_the_results": {"doubts": ["It is 0.14 eV higher in rev-vdW-DF2 in the lowest pose found with no bond past the usual limit."]}, "run_times": ["a search for a fragment's poses with the learned potential PET-MAD (88 atoms): 772 s on 16 vCPUs (Intel Xeon).", "relaxations with a learned potential, and not DFT (88 atoms): 25 s on one shared H100.", "rev-vdW-DF2 relaxation of a slab, 7 runs (64 to 88 atoms): 17 to 361 s each on 16 vCPUs (AMD EPYC, Intel Xeon).", "rev-vdW-DF2 single point on a slab, with a search for lower electronic states, 3 runs (64 to 88 atoms): 11 to 338 s each on 16 vCPUs (AMD EPYC).", "r²SCAN+rVV10 single point on a slab, with a search for lower electronic states, 2 runs (64 to 88 atoms): 66 to 110 s each on 16 vCPUs (AMD EPYC).", "optB88-vdW single point on a slab, with a search for lower electronic states, 2 runs (64 to 88 atoms): 23 to 50 s each on 16 vCPUs (AMD EPYC, Intel Xeon).", "RPBE single point on a slab, with a search for lower electronic states, 2 runs (64 to 88 atoms): 18 to 25 s each on 16 vCPUs (AMD EPYC).", "rev-vdW-DF2 force constants of an adsorbate by finite differences in the DFT code, 4 runs (88 atoms): 305 to 738 s each on 16 vCPUs (AMD EPYC, Intel Xeon)."]}